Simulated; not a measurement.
{"formula": "Ga2SeS2", "space_group": "Cc", "property": "refractive index and optical absorption", "method": {"name": "r²SCAN by independent particles, moved to HSE06's gap, without excitons, local fields, phonons or spin–orbit coupling", "program": "dft", "known_error": "In our tests on 54 crystals with direct gaps over 1.2 eV, it missed the refractive index measured below the gap by 3% on average, while Abbe numbers were about a quarter too high, and absorption near the edge was often only half the measured."}, "notes": ["The onsets share the error of HSE06's gap. In our tests on 150 semiconductors to which it gave 1 to 4 eV, HSE06 missed the measured gap by 0.3 eV on average, and was up to about 1 eV too narrow in ionic ones.", "The remaining notes are on the crystal's structure and ground state.", "The gap in r²SCAN is typically 20 to 30% too narrow, by our tests."], "values": {"refractive_index_at_long_wavelengths": 2.42, "electronic_permittivity": 5.87, "refractive_index_at_589_nm": 2.56, "refractive_index_at_589_nm_by_polarisation": {"at 20° from a": 2.54, "along b": 2.56, "at 51° from c": 2.58}, "birefringence_at_long_wavelengths": 0.038, "birefringence_at_589_nm": 0.043, "abbe_number": null, "onset_of_direct_absorption_at_1_per_μm_eV": 2.86, "onset_above_band_gap_eV": 0.14, "onset_of_direct_absorption_at_10_per_μm_eV": 3.74, "direct_absorption_at_589_nm_per_μm": 0, "efficiency_of_an_ideal_solar_cell_0.5_μm_thick_by_direct_absorption_percent": 6.3}, "structure": {"cell": {"a": 11.507, "b": 6.464, "c": 7.209, "beta": 120.71}, "sites": [["Ga", "4a", 0, 0.0683, 0], ["Ga", "4a", 0.1542, 0.4038, 0.4856], ["Se", "4a", 0.3587, 0.3903, 0.1086], ["S", "4a", 0.0302, 0.4137, 0.1095], ["S", "4a", 0.1968, 0.0879, 0.6202]], "relaxed_in": "r²SCAN", "starting_structure": "a calculated one from the Open Quantum Materials Database"}, "ground_state": {"method": "r²SCAN", "program": "dft", "energy_above_hull_meV_per_atom": 10, "magnetic_order": "none"}, "notes_on_the_results": {"notes": ["Every transition is moved up by 0.59 eV, which makes the least direct gap 2.72 eV, as in HSE06. That is also its band gap.", "The transition across r²SCAN's least direct gap, at Γ, is allowed: its Kane energy 2|p|²/m is 2.03 eV, as a mean over polarisations.", "Some polarisation reaches 1 per μm at 2.74 eV, and at 3.34 eV all of them do, a spread of 0.60 eV. The first polarisation lies at 5° from c and the last at 19° from a, 84° apart.", "Up to 10 eV, the mean ε₂, smoothed by 0.1 eV, has a peak of 9.7 at 6.8 eV.", "The mean index rises by 0.1206 from 656 to 486 nm, for an Abbe number of 12.9, which doesn't count, since the crystal absorbs at or near those wavelengths.", "Sunlight (AM1.5G) offers 3.8 mA/cm² above the band gap of 2.72 eV, of which a film 500 nm thick on a mirror, with no reflection at its front, absorbs 2.8. With only the radiative loss of a perfect absorber with that gap, a film's efficiency would be 6.3%.", "The remaining notes are on the crystal's structure and ground state.", "The crystal lies 10 meV per atom above another structure of this formula, one built by analogy with a form of Ga₂TeS₂, in space group I4_1md."]}, "run_times": {"this_property": ["HSE06 single point with band energies (10 atoms, 48 k-points, bands at 5 k-points): 22 s on 16 vCPUs (AMD EPYC).", "r²SCAN single point with independent-particle optics (10 atoms, 72 k-points, 36-point k-mesh for the optics, 98 bands, k·p interpolation between the k-points): 44 s on 4 vCPUs (AMD EPYC).", "r²SCAN single point with independent-particle optics (10 atoms, 72 k-points, 1 k-point for the optics, 18 empty bands): 19 s on 4 vCPUs (Intel Xeon).", "Together these used 10 vCPU-minutes."]}}